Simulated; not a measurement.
{"material": "amorphous Ta₉₅W₅ oxide", "family": "optical oxide films and glasses", "design": {"base": "Ta", "second": "W", "second_percent": 5, "third": null, "third_percent": 0, "fourth": null, "fourth_percent": 0}, "nominal_atomic_percent": {"O": 71.63, "Ta": 26.95, "W": 1.42}, "method": "One cell of this glass, which learned potentials quenched from the melt and DFT then relaxed. One cell's values scatter about the glass's. Springs kept the hot anions from pairing. So fast a quench leaves more disorder than a real glass has, and the composition may really crystallise or unmix. VASP then calculated the cells in r²SCAN+rVV10 at one k-point, without spin. A cell counts as relaxed if no force is over 0.15 eV/Å. A learned potential proposes how the ions follow a strain or a field, and directions in which it slides are pinned. That can leave one cell's modulus a fifth too high. The moduli are Voigt's averages, an upper bound. Neighbours are counted within 1.32 times the cation's usual distance to its three nearest anions, and their means are over the cations. The mean bond length averages each kind of bond's median. The formation energy is from the elements' crystals and molecules, whose runs had their own cutoff and k-meshes, with no correction. The electrons' responses are plain r²SCAN's. The spectrum is of independent electrons on a finer mesh, with the empty bands raised by HSE06's shift. Tauc's line is fitted where α is 30,000 to 200,000 per cm, and no gap is given where it ends well below the cells' lowest transitions. The index is at 633 nm, from ε∞ in a finite field, with that spectrum's dispersion.", "check_against_measurements": {"summary": "Against measurements on dense films and bulk glasses of oxides and oxynitrides, this method's mean error, and its root-mean-square error in a change, were: density 1% low and 5% (45 cases); Young's modulus 18% low and 21% (29 cases); index 1% high and 3% (34 cases); dielectric constant κ 3% low and 37% (76 cases); Tauc gap 13% low and 23% (31 cases, and 1 with no value). Over amorphous materials of all sorts, they were 1% high and 2% for 50 bond lengths, and 1% high and 13% for 53 coordination numbers. No formation energy or thermal conductivity was compared.", "properties": {"density": {"bar": "met", "least_change_taken_as_resolved": "12%"}, "Young's modulus": {"bar": "missed, with an error in a change of 21% (23% among films), against a bar of 11% and 64% for predicting no change", "least_change_taken_as_resolved": "26%"}, "refractive index": {"bar": "missed, with an error in a change of 4.1% among films, against a bar of 3.5% and 19% for predicting no change", "least_change_taken_as_resolved": "7%"}, "dielectric constant κ": {"bar": "missed, with an error in a change of 37% (45% among films), against a bar of 15% and 90% for predicting no change", "least_change_taken_as_resolved": "57%"}, "Tauc gap": {"bar": "missed, with an error in a change of 23%, against a bar of 9% and 39% for predicting no change", "least_change_taken_as_resolved": "26%"}, "mean bond length": {"bar": "missed, with an error in a change of 2.7% among films, against a bar of 2% and 22% for predicting no change", "least_change_taken_as_resolved": "4%"}, "mean coordination number": {"bar": "missed, with an error in a change of 13% (15% among films), against a bar of 10% and 69% for predicting no change", "least_change_taken_as_resolved": "17%"}}}, "atoms_in_the_cell": {"O": 71, "Ta": 26, "W": 2}, "density_g_per_cm3": 7.387, "youngs_modulus_gpa": 88.904, "mean_coordination": 5.571, "mean_bond_length_angstrom": 1.942, "formation_energy_ev_per_atom": -2.967, "static_dielectric_constant": 19.448, "refractive_index": 2.113, "tauc_gap_ev": 4.299, "bulk_modulus_gpa": 67.629, "shear_modulus_gpa": 34.704, "electronic_dielectric_constant": 4.269, "hse06_gap_between_levels_at_gamma_ev": 4.332, "failures": [], "structure_from_the_learned_potential": {"cubic_cell_side_angstrom": 11.205, "positions_angstrom": {"O": [[3.424, 6.162, 4.827], [4.813, 5.796, 0.482], [0.301, 2.495, 3.615], [2.399, 5.981, 10.475], [10.542, 9.3, 0.384], [5.764, 1.85, 8.67], [2.395, 3.86, 8.765], [5.287, 8.05, 4.729], [9.755, 10.382, 2.757], [0.097, 9.554, 4.633], [7.002, 5.828, 6.255], [10.553, 4.161, 5.811], [10.931, 2.02, 7.506], [4.284, 8.998, 0.817], [5.298, 7.161, 7.44], [10.474, 7.147, 2.072], [7.871, 10.756, 0.631], [4.604, 4.592, 6.577], [3.883, 10.464, 3.01], [2.511, 8.538, 3.798], [0.259, 7.561, 7.349], [9.228, 9.184, 6.333], [9.349, 1.666, 5.33], [1.859, 3.301, 5.401], [11.187, 5.007, 8.293], [8.645, 5.045, 4.108], [3.26, 1.913, 7.014], [9.798, 4.594, 1.774], [10.847, 0.386, 10.815], [6.636, 8.603, 10.658], [1.368, 10.501, 2.283], [4.797, 0.543, 0.823], [8.095, 7.53, 8.607], [10.418, 9.387, 8.997], [5.555, 3.299, 10.945], [2.472, 2.227, 1.544], [5.827, 5.341, 4.103], [9.221, 2.179, 9.971], [9.471, 6.318, 6.618], [8.727, 7.772, 3.808], [9.517, 1.722, 1.463], [2.466, 0.996, 3.669], [6.505, 5.952, 9.778], [4.213, 10.831, 7.96], [2.198, 11.008, 11.158], [8.223, 4.212, 10.952], [6.004, 0.592, 6.131], [6.293, 9.323, 2.337], [2.984, 10.182, 5.709], [5.969, 11.118, 10.039], [1.04, 0.621, 5.697], [0.671, 6.487, 4.641], [1.419, 10.84, 8.442], [2.049, 5.507, 6.836], [6.586, 1.57, 3.475], [1.575, 8.536, 10.556], [7.964, 10.612, 4.595], [3.392, 1.77, 9.978], [4.044, 7.061, 2.384], [8.063, 0.58, 7.716], [6.452, 9.362, 8.142], [2.012, 4.779, 2.831], [1.838, 7.171, 1.519], [0.254, 3.561, 10.908], [8.439, 3.588, 7.543], [4.486, 7.66, 9.827], [4.14, 3.138, 3.741], [7.544, 6.259, 1.424], [6.559, 3.882, 1.964], [7.137, 3.216, 5.26], [10.967, 6.28, 10.57]], "Ta": [[6.099, 11.179, 7.977], [2.196, 6.593, 3.513], [0.747, 10.23, 10.103], [2.624, 0.163, 7.101], [3.573, 7.156, 0.272], [9.691, 8.179, 7.795], [2.985, 3.819, 6.949], [6.544, 4.955, 0.274], [6.036, 9.957, 0.511], [4.632, 8.73, 3.075], [0.269, 5.88, 6.459], [7.426, 1.154, 5.055], [11.15, 2.263, 5.464], [2.201, 2.94, 3.332], [8.958, 6.139, 2.619], [5.957, 3.507, 3.654], [9.631, 11.03, 1.034], [5.203, 6.315, 5.626], [1.761, 10.374, 4.189], [9.718, 3.275, 0.422], [1.067, 4.826, 9.758], [2.871, 0.358, 1.625], [9.398, 9.389, 4.386], [9.198, 2.013, 8.168], [0.256, 7.608, 0.511], [8.462, 4.771, 6.004]], "W": [[6.179, 7.594, 8.97], [5.037, 1.68, 10.354]]}}, "structure_relaxed_by_dft": {"cubic_cell_side_angstrom": 11.175, "positions_angstrom": {"O": [[3.422, 6.158, 4.806], [4.83, 5.773, 0.498], [0.317, 2.528, 3.583], [2.362, 5.916, 10.566], [10.536, 9.247, 0.397], [5.716, 1.825, 8.61], [2.463, 3.883, 8.763], [5.278, 8.065, 4.735], [9.687, 10.316, 2.755], [0.098, 9.516, 4.614], [7.032, 5.908, 6.219], [10.518, 4.191, 5.783], [10.921, 2.064, 7.487], [4.268, 8.987, 0.838], [5.247, 7.118, 7.444], [10.511, 7.048, 2.061], [7.859, 10.688, 0.577], [4.65, 4.574, 6.547], [3.853, 10.475, 2.994], [2.531, 8.539, 3.785], [0.286, 7.559, 7.366], [9.204, 9.158, 6.343], [9.337, 1.713, 5.328], [1.858, 3.325, 5.388], [0.035, 4.946, 8.245], [8.624, 4.983, 4.084], [3.232, 1.922, 6.992], [9.77, 4.522, 1.733], [10.854, 0.394, 10.831], [6.603, 8.549, 10.636], [1.314, 10.528, 2.28], [4.791, 0.543, 0.811], [8.065, 7.485, 8.615], [10.362, 9.374, 8.999], [5.548, 3.271, 10.908], [2.508, 2.257, 1.525], [5.85, 5.346, 4.102], [9.136, 2.064, 9.909], [9.47, 6.316, 6.631], [8.728, 7.71, 3.79], [9.417, 1.689, 1.472], [2.465, 1.031, 3.665], [6.454, 5.898, 9.738], [4.126, 10.776, 7.986], [2.226, 10.94, 11.129], [8.217, 4.18, 10.859], [5.827, 0.482, 6.042], [6.278, 9.35, 2.348], [2.982, 10.173, 5.692], [5.933, 11.074, 9.991], [1.019, 0.627, 5.663], [0.669, 6.478, 4.634], [1.361, 10.833, 8.414], [2.098, 5.538, 6.834], [6.584, 1.586, 3.555], [1.581, 8.478, 10.478], [7.97, 10.605, 4.634], [3.351, 1.745, 9.938], [4.057, 7.035, 2.392], [7.926, 0.718, 7.42], [6.422, 9.326, 8.098], [2.008, 4.796, 2.776], [1.853, 7.24, 1.539], [0.248, 3.456, 10.836], [8.471, 3.663, 7.602], [4.453, 7.617, 9.818], [4.141, 3.173, 3.762], [7.569, 6.234, 1.375], [6.564, 3.863, 1.969], [7.111, 3.226, 5.351], [10.914, 6.213, 10.507]], "Ta": [[5.988, 11.121, 7.898], [2.189, 6.592, 3.495], [0.757, 10.199, 10.087], [2.565, 0.186, 7.068], [3.578, 7.129, 0.301], [9.662, 8.142, 7.799], [3.011, 3.845, 6.933], [6.545, 4.913, 0.28], [6.016, 9.94, 0.507], [4.616, 8.727, 3.077], [0.296, 5.886, 6.464], [7.385, 1.127, 5.17], [11.129, 2.309, 5.438], [2.219, 2.97, 3.319], [8.967, 6.08, 2.596], [5.974, 3.496, 3.682], [9.604, 10.982, 1.04], [5.206, 6.324, 5.621], [1.759, 10.369, 4.17], [9.673, 3.206, 0.381], [1.071, 4.772, 9.754], [2.866, 0.38, 1.623], [9.372, 9.336, 4.394], [9.162, 2.019, 8.092], [0.274, 7.554, 0.471], [8.442, 4.767, 5.996]], "W": [[6.162, 7.555, 8.971], [5.005, 1.66, 10.309]]}}, "run_times": ["melt and quench on the learned potential PET-MAD-S 1.6 (with VASP's single points, to correct its pressure), 6 runs (99 to 102 atoms): 6,195 to 11,674 s each on 4 vCPUs (AMD EPYC, Intel Xeon).", "r²SCAN+rVV10 relaxation in VASP, 6 runs (99 to 102 atoms): 720 to 4,163 s each on 16 vCPUs (AMD EPYC, Intel Xeon).", "r²SCAN response to a field in VASP, 4 runs (99 to 102 atoms): 2,577 to 5,263 s each on 16 vCPUs (AMD EPYC).", "r²SCAN+rVV10 force constants in VASP, 4 runs (99 to 102 atoms): 669 to 727 s each on 16 vCPUs (AMD EPYC, Intel Xeon).", "r²SCAN+rVV10 elastic constants in VASP, 6 runs (99 to 102 atoms): 1,139 to 1,977 s each on 16 vCPUs (AMD EPYC, Intel Xeon).", "HSE06 levels in VASP, 4 runs (99 to 102 atoms): 262 to 434 s each on 16 vCPUs (AMD EPYC, Intel Xeon).", "r²SCAN optical spectrum in VASP, 4 runs (99 to 102 atoms): 647 to 1,040 s each on 16 vCPUs (AMD EPYC).", "r²SCAN response to a field in VASP (again, by damped steps, as the Born charges had missed their sum rule) (99 atoms): 6,047 s on 16 vCPUs (AMD EPYC)."]}